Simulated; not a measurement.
{"formula": "Mn5Si3O12", "space_group": "R3c", "property": "the elastic constants, and the bulk, shear and Young's moduli", "method": {"name": "small strains, starting from the crystal as relaxed in r²SCAN", "program": "VASP 6.6.1", "run_in": "r²SCAN", "as_run": ["VASP strained the relaxed crystal, in r²SCAN."], "in_general": "The cell is strained slightly along each independent direction, its atoms are relaxed, and the elastic constants are read from the stresses, in the ground state's own method and magnetic order. The moduli are Hill's means for a dense polycrystal at 0 K. They say how a perfect crystal gives at first, and nothing of when it yields or breaks. Our DFT code, VASP or ABINIT gives the forces and stresses, and our own scripts fit the constants to them. Outside our DFT code they also relax the atoms, and they correct VASP's stress for its cutoff."}, "notes": ["VASP strained the relaxed crystal, in r²SCAN."], "values": {"bulk_modulus_in_GPa": null, "shear_modulus_in_GPa": null, "Young's_modulus_in_GPa": null}, "structure": {"cell": {"a": 16.831, "c": 10.1}, "sites": [["Mn", "6a", 0, 0, 0], ["Mn", "18b", 0.0005, 0.1267, 0.2497], ["Mn", "18b", 0.0006, 0.3673, 0.7493], ["Mn", "18b", 0.1667, 0.3339, 0.3319], ["Si", "18b", 0.0477, 0.2121, 0.5819], ["Si", "18b", 0.169, 0.4558, 0.5824], ["O", "18b", 0.0143, 0.1041, 0.6135], ["O", "18b", 0.026, 0.2707, 0.8811], ["O", "18b", 0.063, 0.2363, 0.4221], ["O", "18b", 0.0711, 0.5239, 0.8371], ["O", "18b", 0.0876, 0.3962, 0.2845], ["O", "18b", 0.1026, 0.0126, 0.8843], ["O", "18b", 0.1612, 0.4317, 0.7421], ["O", "18b", 0.1923, 0.4065, 0.9928]], "relaxed_in": "r²SCAN", "starting_structure": "a measured one from the Crystallography Open Database"}, "notes_on_the_results": {"notes": ["Stiffness: no result. A strained cell's calculation didn't finish."]}, "run_times": {"this_calculation": ["VASP, r²SCAN single point (80 atoms, 3×3×3 k-mesh, spin-polarised): 56 min on 32 vCPUs (Intel Xeon).", "The learned potential PET-OMat, finite-difference Hessian to precondition DFT's relaxation, 6 runs (80 atoms): 55 to 96 s each on 4 vCPUs, summing to 7.0 min.", "VASP, r²SCAN relaxation (80 atoms, 3×3×3 k-mesh, spin-polarised, 4 steps): 3.4 h on 32 vCPUs (AMD EPYC).", "VASP, r²SCAN relaxation in a fixed cell for the elastic constants, unfinished (80 atoms, 4×4×4 k-mesh, spin-polarised): 5.0 h on 32 vCPUs (AMD EPYC).", "Together these used 298 vCPU-hours."]}}